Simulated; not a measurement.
{"formula": "Hf2RhZn", "space_group": "P4/mmm", "property": "electric field gradients and quadrupole couplings", "method": {"name": "r²SCAN", "program": "dft", "known_error": "In our tests on 74 crystals, 83 quadrupole couplings of various elements lay typically 10% from the measured ones, and within 25% four times in five, though small ones can be far off."}, "notes": ["The gradients are for atoms at rest. Vzz is the tensor's principal value of largest size. A coupling is the size of eQVzz/h, for the isotope's tabulated quadrupole moment Q (Stone, IAEA, INDC(NDS)-0833, 2021).", "Spin–orbit coupling is left out, which can move the gradients at and beside Hf. In our tests it moved some heavy elements' by next to nothing, and Bi's in Bi₂Se₃ by over half."], "caution": "Some of these results are doubtful; see the notes after them.", "values": {"sites": {"Hf": {"Vzz_1e21_V_per_m2": -16.7, "asymmetry": 0.63, "isotope": "177Hf", "quadrupole_coupling_size_MHz": 1360, "highest_NQR_line_MHz": 279}, "Rh": {"Vzz_1e21_V_per_m2": 4.6, "asymmetry": 0.0}, "Zn": {"Vzz_1e21_V_per_m2": -1.29, "asymmetry": 0.0, "Vzz_axis": "along c", "isotope": "67Zn", "quadrupole_coupling_size_MHz": 3.8, "highest_NQR_line_MHz": 1.14}}}, "structure": {"cell": {"a": 4.599, "c": 3.31}, "sites": [["Hf", "2e", 0, 0.5, 0.5], ["Rh", "1a", 0, 0, 0], ["Zn", "1c", 0.5, 0.5, 0]], "relaxed_in": "r²SCAN", "starting_structure": "a calculated one from the Alexandria database"}, "ground_state": {"method": "r²SCAN", "program": "dft", "energy_above_hull_meV_per_atom": 65, "magnetic_order": "none"}, "notes_on_the_results": {"notes": ["At Hf and Rh, a coarser mesh of k-points may change the gradient by up to a quarter, or by 0.04 × 10²¹ V/m² where it is small."]}, "run_times": {"this_property": ["r²SCAN single point with electric field gradients (4 atoms, 13,872 k-points): 22 s on 16 vCPUs (AMD EPYC).", "r²SCAN single point with electric field gradients (4 atoms, 5,508 k-points): 27 s on 4 vCPUs (AMD EPYC).", "Together these used 7.7 vCPU-minutes."]}}